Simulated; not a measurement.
{"formula": "NaSr2YSe4", "space_group": "P2/m", "property": "spin–orbit splittings at the band edges", "method": {"name": "r²SCAN with spin–orbit coupling", "program": "dft", "known_error": "In our tests on 11 semiconductors with no atom heavier than tellurium, r²SCAN's split-off energies were typically 5% under the measured ones (in Carrier and Wei, arXiv:cond-mat/0403409), while its gaps are usually too narrow, and its spin splittings have had only one test against measurement (Sakano et al., arXiv:1205.3005)."}, "notes": ["The bands, and so the gap, were made self-consistent with spin–orbit coupling, with no atom moved.", "The crystal has an inversion, which with time reversal keeps every level twofold, so no band's spins are split.", "The remaining notes are on the crystal's structure and ground state.", "The gap in r²SCAN+rVV10 is typically 20 to 30% too narrow, by our tests."], "structure": {"cell": {"a": 7.341, "b": 4.275, "c": 7.392, "beta": 108.76}, "sites": [["Na", "1a", 0, 0, 0], ["Sr", "1e", 0.5, 0.5, 0], ["Sr", "1g", 0.5, 0, 0.5], ["Y", "1f", 0, 0.5, 0.5], ["Se", "2m", 0.2298, 0, 0.737], ["Se", "2n", 0.2359, 0.5, 0.2576]], "relaxed_in": "r²SCAN+rVV10", "starting_structure": "a calculated one from the Alexandria database"}, "values": {"r²SCAN_gap_without_the_coupling_eV": 1.71, "r²SCAN_gap_with_the_coupling_eV": 1.6, "valence_top_at": "Γ", "conduction_bottom_at": "Γ", "valence_split_off_energy_eV": 0.38, "valence_spin_splitting_meV": 0, "valence_spin_splitting_coefficient_α_eV_Å": 0, "conduction_spin_splitting_meV": 0, "conduction_spin_splitting_coefficient_α_eV_Å": 0}, "ground_state": {"method": "r²SCAN+rVV10", "program": "dft", "energy_above_hull_meV_per_atom": 51, "magnetic_order": "none"}, "notes_on_the_results": {"notes": ["Without the coupling, the valence edge at Γ has three levels within 185 meV. With it, the second pair of levels there lies 105 meV lower than the first, and the third 457 meV lower. That fits one threefold level which the crystal field has split, with a split-off energy of 377 meV, though the levels' orbitals weren't examined.", "Without the coupling, the conduction edge isn't a threefold level that lies clear of the other bands, so it gets no split-off energy."]}, "run_times": {"this_property": ["r²SCAN single point, 2 runs (8 atoms): 9 s (48 k-points) and 21 s (180 k-points) on 4 vCPUs (Intel Xeon).", "r²SCAN single point with band energies, 2 runs (8 atoms, 48 k-points): 13 s (bands at 5 k-points) and 24 s (bands at 111 k-points) on 4 vCPUs (Intel Xeon).", "r²SCAN+SOC single point with band energies (8 atoms, 48 k-points, with a search for the band edges over many further k-points): 10 s on 16 vCPUs (Intel Xeon).", "Together these used 7.1 vCPU-minutes."]}}